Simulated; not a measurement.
{"formula": "Mo2O3F", "space_group": "Cmcm", "property": "relaxed structure and formation energy", "method": {"name": "r²SCAN+U (U = 2.7 eV on Mo)", "program": "our DFT code", "known_error": "On oxides and halides with a U in our tests, it missed measured formation enthalpies by 0.03 eV per atom and volumes by 1% on average. Its competing phases and elements may have used any of our builds. Put on one zero, their energies agreed within 0.13 meV per atom in nine of ten, but about one magnetic run in fifty ended in another state."}, "notes": ["The hull is built from a list of measured and predicted phases of these elements, in the same method. Most of those were relaxed by a learned potential and then loosely by DFT, which in a few left the potential's cell as it was.", "The energies of the metals with a U, and of O₂, F₂ and Cl₂, each have a shift that is fitted to measured formation enthalpies.", "In our tests on fluorides of Cr and Co, the method favoured the metal's higher valence by about 0.2 eV per metal atom, which bears on the energy above the hull.", "The states at the Fermi level are averaged over about 0.1 eV.", "A label such as Mo1 counts that element's sites, in the structure's order.", "The formation energy is relative to Mo's fitted energy, O₂'s fitted energy and F₂'s fitted energy.", "Our list of phases has no other structure of this formula, so none was compared.", "In r²SCAN+U, our DFT code puts Mo₂O₃, of which our lists have no measured sample, 0.2 eV per Mo below a mixture of Mo and MoO₂, with the metal at its fitted energy. VASP, whose U acts on other orbitals, puts it 0.1 eV above. So the energy of a reaction in which trivalent Mo changes its valence is unsure by a few tenths of an eV per Mo, which can bear on the energy above the hull.", "r²SCAN+U can choose the wrong magnetic order, or give one to a crystal that really has none."], "caution": "Some of these results are doubtful; see the notes after them.", "structure": {"cell": {"a": 6.575, "b": 6.873, "c": 6.508}, "sites": [["Mo", "4a", 0, 0, 0], ["Mo", "4c", 0, 0.4738, 0.25], ["O", "4c", 0, 0.1799, 0.25], ["O", "8e", 0.3042, 0, 0], ["F", "4c", 0, 0.7988, 0.25]], "relaxed_in": "r²SCAN+U (U = 2.7 eV on Mo)", "before_relaxation": {"source": "a calculated one from the Alexandria database", "space_group": "Cmcm", "cell": {"a": 6.687, "b": 7.032, "c": 6.615}, "sites": [["Mo", "4a", 0, 0, 0], ["Mo", "4c", 0, 0.4743, 0.25], ["O", "4c", 0, 0.1767, 0.25], ["O", "8e", 0.3003, 0, 0], ["F", "4c", 0, 0.799, 0.25]]}}, "values": {"formation_energy_eV_per_atom": -2.14, "energy_above_hull_meV_per_atom": 42, "band_gap_eV": 0.0, "states_at_fermi_level_per_eV_per_atom": 0.08, "unenhanced_sommerfeld_coefficient_mJ_per_K2_per_mol_of_atoms": 0.2, "density_g_per_cm3": 5.85, "volume_Å3_per_atom": 12.26, "magnetic_order": "ferromagnetic", "kind_of_order_is_decided_in_this_method": true, "net_moment_μB_per_formula_unit": 5.0, "dimensions_of_bonding": 3, "is_polar": false, "nearest_neighbours_Å": {"Mo–O": 2.0, "Mo–F": 2.14}, "neighbours": {"Mo1": "4 O (2 at 2.00 and 2 at 2.04 Å) and 2 F at 2.14 Å [MoO₄F₂ octahedron, angles 78 to 102°]", "Mo2": "5 O (1 at 2.02 and 4 at 2.08 Å) and 1 F at 2.23 Å [MoO₅F octahedron, angles 76 to 103°]", "O1": "3 Mo (1 at 2.02 and 2 at 2.04 Å)", "O2": "3 Mo (1 at 2.00 and 2 at 2.08 Å)", "F": "3 Mo (2 at 2.14 and 1 at 2.23 Å)"}, "shortest_distances_of_other_pairs_Å": {"Mo–Mo": 3.25}, "lowest_mixture_of_other_formulas": [{"formula": "MoO2", "space_group": "P4_2/mnm", "share_of_atoms": 0.5, "formation_energy_eV_per_atom": -2.052, "structure_is_from": "the Materials Project"}, {"formula": "Mo2O3", "space_group": "R-3c", "share_of_atoms": 0.278, "formation_energy_eV_per_atom": -1.926, "structure_is_by_analogy": true}, {"formula": "MoF3", "space_group": "R-3c", "share_of_atoms": 0.222, "formation_energy_eV_per_atom": -2.795, "structure_is_from": "the Materials Project"}], "energy_above_that_mixture_meV_per_atom": 42}, "notes_on_the_results": {"notes": ["DFT reaches this structure both by itself and after a learned potential has taken the relaxation's first steps. No distortion of lower symmetry was looked for, except any that an order of spins or orbitals brings, so the crystal may be unstable against one.", "Through its 4 O and 2 F, Mo1 shares edges with 2 Mo, and corners with 8 Mo (Mo–O/F–Mo 127 to 130°). Through its 5 O and 1 F, Mo2 shares edges with 2 Mo, and corners with 8 Mo (Mo–O/F–Mo 127 to 130°).", "Occupations of the d shells' natural orbitals, out of 1 for each spin, with U = 2.7 eV on Mo: Mo1, majority 0.98 × 2, 0.66, 0.38, 0.25 and minority 0.31, 0.21, 0.16, 0.12, 0.09; Mo2, majority 0.98, 0.91, 0.88, 0.33, 0.31 and minority 0.27, 0.23, 0.12, 0.11, 0.09.", "The electrons with a U may settle in several states, and this is the lowest that a search found in this cell.", "It has no gap, as the valence and conduction bands overlap, by at least 0.40 eV.", "A U works against bonds between atoms of Mo or W, and favours moments in their place. In our tests the U stretched the Mo–Mo pairs of four halides 0.6 to 0.7 Å beyond their measured lengths, which r²SCAN alone missed by 0.2 to 0.3. It stretched two other crystals' by 0.2, and left several as they were. In this crystal, atoms of Mo or W have moments, and their polyhedra share edges or faces. Not all such neighbours really bond. But if these do, their moments, their couplings and the gap may be false, and a form with shorter bonds may be more stable. An oxide may also seem much more stable than it is: of 36 with such moments, the U lowered the energy above the hull in 28, and by over 100 meV per atom in 11.", "The crystal comes out as a metal with its U, which suits insulators: a U favours moments, and an order of charges or orbitals that would open a gap can be missed."]}, "run_times": {"relaxation_and_ground_state": ["The learned potential PET-MAD, first guess at the structure, which DFT may not use (12 atoms): 13 s on 4 vCPUs (AMD EPYC).", "Our DFT code, r²SCAN+U single point, 16 runs (12 atoms): from 7 s (32 k-points, spin-polarised, light settings) to 23 s (96 k-points, spin-polarised) on 4 vCPUs (AMD EPYC), summing to 4.2 min.", "Our DFT code, r²SCAN+U single point, 14 runs (spin-polarised): from 10 s (24 atoms, 96 k-points, light settings) to 22 s (24 atoms, 128 k-points) on 16 vCPUs (AMD EPYC), summing to 3.9 min.", "Our DFT code, r²SCAN+U search for the lowest filling of the orbitals, 3 runs (12 atoms, 3×3×3 k-mesh, spin-polarised, light settings): 7 s to 4.7 min each on 4 vCPUs (AMD EPYC), summing to 5.1 min.", "Our DFT code, r²SCAN+U relaxation, 7 runs (spin-polarised): from 13 s (12 atoms, 144 k-points, 6 steps) to 46 s (24 atoms, 72 k-points, 7 steps) on 16 vCPUs, summing to 2.9 min.", "Our DFT code, r²SCAN+U single point with band energies, 5 runs (12 atoms, 640 k-points, spin-polarised): from 15 s (bands at 15 k-points) to 35 s (bands at 801 k-points) on 16 vCPUs, summing to 2.0 min.", "Together these used 3.0 vCPU-hours."]}}